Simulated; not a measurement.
{"series": "Loss of hmds from MH3(hmds) as a radical, in the gas", "what_changes": "the central atom, M", "about": "These values are gathered from the members' own records, and the series may have further members that aren't given here. A pair of members is compared in the methods that have both. The methods disagree on it if two put it in opposite orders, each by more than any stated margin, and it's otherwise too close to tell if one is within that margin. Signs are counted likewise. A percentage is null where the mean size is within the margin. Agreement between methods doesn't show that they're right.", "quantities": [{"quantity": "the reaction's enthalpy at 298 K, in kJ/mol", "methods_and_checks": ["Single points, in Gaussian bases, on PBE0-D3(BJ) structures, with shared vibrational and spin–orbit terms. CCSD(T) is in a triple-zeta basis, with MP2's correction to quadruple zeta. A member may never have been made. The check that follows covers only the members that are marked as within it. On 36 measured main-group bond enthalpies (nearly all to H, halogens or alkyls, and none of them to Ga or In), ωB97M-V is off by a mean of 10 kJ/mol (3.1%), and passes the marks that were set beforehand."], "members": [{"member": "SiH3(hmds)", "ωB97M-V": 454.3, "PBE0-D3(BJ)": 430.7, "r²SCAN-D4": 413.1, "ωB97M(2)": 455.3, "CCSD(T)": 450.7}, {"member": "GeH3(hmds)", "ωB97M-V": 368.3, "PBE0-D3(BJ)": 357.4, "r²SCAN-D4": 339.6, "ωB97M(2)": 379.1, "CCSD(T)": 378.0}, {"member": "SnH3(hmds)", "ωB97M-V": 335.3, "PBE0-D3(BJ)": 322.2, "r²SCAN-D4": 305.1, "ωB97M(2)": 344.2, "CCSD(T)": 343.8}], "agreement": {"margin": 4.0, "all methods": {"on_each_member's_sign": {"agree": 3, "disagree": 0}, "on_each_pair's_order": {"agree": 3, "disagree": 0}}, "PBE0-D3(BJ) against ωB97M-V": {"on_each_member's_sign": {"agree": 3, "disagree": 0}, "on_each_pair's_order": {"agree": 3, "disagree": 0}, "mean_difference": -15.9, "mean_absolute_difference_as_percent_of_the_mean_size": 4.1, "mean_absolute_difference_in_changes_between_members_as_percent_of_their_mean_size": 10.7}, "r²SCAN-D4 against ωB97M-V": {"on_each_member's_sign": {"agree": 3, "disagree": 0}, "on_each_pair's_order": {"agree": 3, "disagree": 0}, "mean_difference": -33.4, "mean_absolute_difference_as_percent_of_the_mean_size": 8.6, "mean_absolute_difference_in_changes_between_members_as_percent_of_their_mean_size": 10.5}, "ωB97M(2) against ωB97M-V": {"on_each_member's_sign": {"agree": 3, "disagree": 0}, "on_each_pair's_order": {"agree": 3, "disagree": 0}, "mean_difference": 6.9, "mean_absolute_difference_as_percent_of_the_mean_size": 1.8, "mean_absolute_difference_in_changes_between_members_as_percent_of_their_mean_size": 8.2}, "CCSD(T) against ωB97M-V": {"on_each_member's_sign": {"agree": 3, "disagree": 0}, "on_each_pair's_order": {"agree": 3, "disagree": 0}, "mean_difference": 4.87, "mean_absolute_difference_as_percent_of_the_mean_size": 1.9, "mean_absolute_difference_in_changes_between_members_as_percent_of_their_mean_size": 11.2}}}, {"quantity": "the length of the bond that breaks, in Å", "methods_and_checks": ["Relaxed in PBE0-D3(BJ), in the DFT code. On 33 measured gas-phase bond lengths, PBE0-D3(BJ) is off by a mean of 0.009 Å (0.5%), and passes the marks that were set beforehand."], "members": [{"member": "SiH3(hmds)", "PBE0-D3(BJ)": 1.73}, {"member": "GeH3(hmds)", "PBE0-D3(BJ)": 1.846}, {"member": "SnH3(hmds)", "PBE0-D3(BJ)": 2.044}]}]}